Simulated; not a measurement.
{"material": "amorphous SiO₂/largely crystalline HfO₂ with an oxide layer of 75% Nd and 25% Sm", "family": "dipole layers between amorphous silica and largely crystalline hafnia", "design": {"dopant": "Sm", "codopant": "Nd", "share": 75}, "added_cations_1e14_per_cm2": {"Nd": 5.44, "Sm": 1.81}, "method": "Learned potentials made this structure. NEP89 quenched the two films, and PET-MAD relaxed them, and then, with every mass set to 25 u, melted the middle of the stack at 5000 K, held it at 3200 K for 4.5 ps, cooled it to 1400 K in 9 ps and then to 100 K, and relaxed it. r²SCAN in our DFT code at 500 eV (PAW, Γ point, dipole correction) then relaxed it for up to 12 steps, towards 0.12 eV/Å. Atoms tagged 0 stayed where the potentials put them, and those tagged 2 moved as one body. The undoped stacks' and crystalline oxides' values were calculated beforehand in our DFT code, with the same PAW files. A threshold shift is the vacuum step of a blank, which is the same stack with a layer of HfO₂, less this stack's. The learned potential is poor for open 4f shells, so it melted La in place of Nd, and only the DFT relaxation tells the two apart. There Nd is trivalent, with its 4f electrons held in the core, so their levels are left out of the gap. The learned potential is poor for open 4f shells, so it melted Y in place of Sm, and only the DFT relaxation tells the two apart. There Sm is trivalent, with its 4f electrons held in the core, so their levels are left out of the gap.", "check_against_measurements": "This method missed its check: for six elements, differences between mean shifts were 0.32 V off, where 0.25 was allowed and predicting no change gives 0.44. That supports a large change's direction, and not its size. The other quantities are unchecked. No measured shift was compared for Nd. No measured shift was compared for Sm.", "limits": "There is no silicon channel, gate metal or fixed charge, and the layer was put at the interface by hand. The potentials have no explicit long-range electrostatics. PET-MAD's energies favour large dipoles more than r²SCAN's do, so it probably exaggerates differences between layers. The slab's free faces can set its gap. The melt's height is fixed by an assumed volume for each oxide, which the added thickness mostly repeats.", "note": "This is one small glass. Its step scatters from glass to glass by 0.6 to 1.2 V, depending on the layer, so only the mean of many is a prediction. A state's shares are as our DFT code divides it among the atoms, and another division would give other shares.", "caution": "Some of these results are doubtful; see the notes after them.", "zero_of_the_shifts": "The blank only adds HfO₂ to HfO₂, which should shift nothing, yet its vacuum step lies 0.26 ± 0.05 V from that of the stack with no layer, for an unknown cause. So the zero of these shifts is unsure by about that much, and those from the blank were mostly more negative than the measured ones.", "threshold_shift_of_all_cells_V": {"mean": -0.48, "standard_error": 0.07, "cells": 128, "mean_from_the_stack_with_no_layer": -0.215}, "r2SCAN": {"vacuum_step_hafnia_less_silica_eV": -2.011, "slab_gap_eV": 3.718, "highest_filled_state_shares": {"O": 0.95, "Si": 0.04, "Hf": 0.0, "Nd": 0.0, "Sm": 0.01}, "lowest_empty_state_shares": {"O": 0.4, "Si": 0.0, "Hf": 0.6, "Nd": 0.0, "Sm": 0.0}, "threshold_shift_V": 0.012, "largest_force_left_eV_per_angstrom": 0.046, "dopants": {"Nd": {"effective_coordination_number": 5.24, "oxygen_bond_angstrom": 2.368, "share_of_its_oxygens_on_Si": 0.38, "share_of_its_oxygens_on_Hf": 0.58}, "Sm": {"effective_coordination_number": 5.02, "oxygen_bond_angstrom": 2.298, "share_of_its_oxygens_on_Si": 0.55, "share_of_its_oxygens_on_Hf": 0.55}}, "Si_O_Si_bridges": 42, "oxygens_on_one_Si": 12, "O_O_bonds": 0}, "HSE06_on_that_structure": {"vacuum_step_hafnia_less_silica_eV": -2.183, "slab_gap_eV": 4.745}, "structure_from_the_learned_potentials": {"cell_angstrom": [10.5, 10.5, 29.0], "elements": "O O O O Si O O Si O O O Si O O Si O O Si O O O O O O O O O O Si O Si O Si O O Si O Si O O O O Si O Si O O Si O O Si Si Si O O Si O O O O O Si Si O Si Si O Si Si Si O O O O O O O O O O O Hf Hf O Hf Hf O O O O O O O O O O O O O Hf O Hf O Hf O O O Hf O O O O Hf O O O O O Hf O Hf O Hf Hf Hf Hf Hf Hf Hf Hf O O O Hf Hf O O Hf O O O Hf O Hf O Nd O O O O O Nd Sm O Nd O Sm Nd O Nd Nd O O O", "tags": "10111101010011110011001101001001100010001001010101010111000000010100100111211111222121211122212122222212121112221111221211211111212212222222111211111111111111111111", "positions_angstrom": [[1.237, 1.952, 9.719], [8.316, 8.392, 5.269], [2.002, 4.52, 10.53], [4.241, 0.236, 12.664], [1.584, 2.98, 10.959], [7.661, 6.859, 16.48], [6.318, 6.711, 5.091], [4.264, 1.612, 11.761], [1.421, 1.264, 5.345], [6.134, 9.573, 10.146], [6.534, 1.057, 5.77], [5.37, 5.598, 5.782], [3.708, 9.422, 9.955], [4.148, 5.653, 9.735], [7.363, 8.947, 10.974], [0.27, 3.219, 11.858], [9.181, 1.003, 5.411], [1.27, 0.757, 8.642], [5.79, 5.185, 18.036], [8.358, 2.266, 11.853], [0.269, 9.429, 5.546], [5.67, 9.144, 5.578], [7.317, 7.323, 11.378], [3.024, 7.571, 8.319], [2.613, 5.385, 7.386], [3.53, 5.646, 12.419], [7.86, 4.992, 7.947], [8.038, 2.604, 7.128], [2.997, 5.748, 10.898], [3.978, 0.631, 5.546], [2.709, 4.539, 6.002], [9.251, 6.256, 9.806], [2.491, 8.505, 9.51], [3.137, 3.019, 6.299], [5.168, 0.045, 7.843], [8.206, 8.943, 8.17], [1.324, 9.667, 9.278], [0.126, 0.5, 5.928], [1.202, 4.577, 5.409], [2.591, 0.856, 7.715], [2.785, 2.31, 11.783], [9.595, 8.329, 7.591], [6.825, 8.054, 5.852], [2.255, 7.294, 10.731], [2.78, 1.459, 6.214], [4.645, 1.277, 10.183], [8.992, 4.563, 5.607], [8.739, 6.451, 11.339], [10.44, 6.802, 5.617], [5.403, 2.534, 12.366], [10.389, 5.257, 6.09], [3.829, 5.44, 14.083], [3.793, 6.082, 8.226], [2.041, 9.529, 14.287], [9.334, 3.651, 9.74], [0.166, 2.518, 16.744], [3.939, 5.173, 5.114], [8.042, 10.459, 7.604], [7.034, 8.044, 7.481], [0.086, 0.824, 7.541], [4.993, 6.322, 7.183], [9.786, 8.22, 5.976], [7.77, 4.099, 6.597], [8.467, 8.985, 9.766], [9.235, 4.966, 8.816], [4.917, 10.363, 9.454], [6.305, 4.276, 5.939], [5.329, 0.082, 6.22], [9.22, 3.484, 11.375], [7.97, 1.132, 6.492], [10.423, 5.112, 7.724], [2.74, 6.576, 14.655], [4.982, 9.165, 18.14], [3.178, 1.899, 18.867], [5.724, 7.167, 23.855], [9.711, 7.232, 20.278], [3.157, 5.791, 17.609], [7.005, 3.242, 19.865], [4.629, 6.918, 20.228], [9.786, 8.94, 18.207], [8.487, 1.915, 22.093], [1.767, 8.912, 23.481], [4.353, 0.164, 22.382], [0.086, 1.944, 18.331], [9.601, 3.666, 22.382], [6.517, 5.302, 19.814], [5.765, 5.41, 21.899], [1.718, 4.129, 19.68], [1.7, 6.851, 19.943], [7.085, 7.521, 19.364], [8.166, 7.162, 23.907], [2.914, 0.163, 23.906], [3.238, 5.414, 22.094], [3.03, 0.356, 16.476], [0.474, 7.165, 23.853], [4.509, 3.915, 20.24], [5.724, 3.663, 23.857], [0.516, 8.912, 21.896], [2.915, 3.663, 23.909], [1.766, 5.413, 23.481], [8.166, 0.163, 23.905], [7.019, 8.912, 23.483], [9.702, 0.337, 20.313], [1.767, 1.911, 23.481], [1.779, 0.025, 19.898], [0.515, 5.414, 21.895], [8.154, 2.015, 17.609], [0.698, 8.735, 19.679], [5.149, 8.691, 14.964], [3.238, 1.914, 22.093], [8.489, 8.912, 22.092], [8.486, 5.414, 22.091], [8.711, 7.246, 18.138], [9.797, 3.447, 20.298], [5.178, 1.135, 15.16], [10.396, 1.317, 15.756], [8.165, 3.665, 23.909], [5.765, 1.905, 21.899], [3.217, 5.6, 19.553], [0.514, 1.904, 21.897], [3.272, 10.296, 18.426], [0.007, 6.223, 17.905], [7.017, 1.911, 23.483], [6.063, 9.191, 19.815], [3.953, 10.137, 14.561], [0.022, 5.374, 19.749], [5.297, 2.06, 19.648], [1.329, 2.053, 19.879], [4.352, 3.664, 22.385], [8.6, 1.833, 19.522], [2.915, 7.163, 23.907], [5.766, 8.911, 21.899], [4.518, 0.131, 20.247], [9.603, 0.164, 22.38], [7.018, 5.413, 23.483], [3.238, 8.913, 22.092], [0.474, 3.665, 23.851], [4.353, 7.165, 22.382], [5.725, 0.164, 23.855], [0.474, 0.164, 23.853], [6.974, 0.465, 19.598], [6.933, 1.054, 16.306], [7.845, 10.061, 15.397], [9.603, 7.164, 22.38], [1.69, 3.097, 16.703], [1.351, 5.385, 16.193], [9.671, 7.31, 12.321], [5.295, 5.798, 14.661], [3.311, 4.068, 14.768], [7.564, 9.726, 12.371], [9.856, 3.902, 16.442], [4.986, 7.088, 16.638], [6.996, 1.399, 13.135], [8.63, 4.926, 11.937], [1.263, 7.783, 13.174], [1.977, 8.831, 18.042], [3.738, 2.506, 16.363], [0.532, 9.719, 16.172], [7.373, 2.51, 15.095], [7.918, 8.114, 14.27], [7.611, 4.276, 16.624], [5.501, 1.996, 17.662], [8.406, 5.313, 18.962], [10.24, 7.91, 14.948]]}, "structure_after_r2SCAN": {"cell_angstrom": [10.5, 10.5, 29.0], "elements": "O O O O Si O O Si O O O Si O O Si O O Si O O O O O O O O O O Si O Si O Si O O Si O Si O O O O Si O Si O O Si O O Si Si Si O O Si O O O O O Si Si O Si Si O Si Si Si O O O O O O O O O O O Hf Hf O Hf Hf O O O O O O O O O O O O O Hf O Hf O Hf O O O Hf O O O O Hf O O O O O Hf O Hf O Hf Hf Hf Hf Hf Hf Hf Hf O O O Hf Hf O O Hf O O O Hf O Hf O Nd O O O O O Nd Sm O Nd O Sm Nd O Nd Nd O O O", "tags": "10111101010011110011001101001001100010001001010101010111000000010100100111211111222121211122212122222212121112221111221211211111212212222222111211111111111111111111", "positions_angstrom": [[1.175, 1.961, 9.71], [8.316, 8.392, 5.269], [1.932, 4.539, 10.533], [4.34, 0.371, 12.528], [1.472, 3.004, 10.953], [7.561, 6.997, 16.192], [6.318, 6.711, 5.091], [4.157, 1.738, 11.621], [1.421, 1.264, 5.345], [6.158, 9.794, 10.188], [6.534, 1.057, 5.77], [5.37, 5.598, 5.782], [3.772, 9.341, 9.955], [4.121, 5.632, 9.719], [7.317, 8.97, 10.94], [0.17, 3.266, 11.867], [9.181, 1.003, 5.411], [1.27, 0.757, 8.642], [5.748, 5.263, 17.734], [8.287, 2.215, 11.695], [0.269, 9.429, 5.546], [5.67, 9.144, 5.578], [7.193, 7.335, 11.287], [3.02, 7.57, 8.302], [2.613, 5.385, 7.386], [3.624, 5.695, 12.294], [7.86, 4.992, 7.947], [8.038, 2.604, 7.128], [2.955, 5.754, 10.852], [3.978, 0.631, 5.546], [2.709, 4.539, 6.002], [9.216, 6.253, 9.814], [2.501, 8.5, 9.496], [3.137, 3.019, 6.299], [5.168, 0.045, 7.843], [8.206, 8.943, 8.17], [1.359, 9.686, 9.296], [0.126, 0.5, 5.928], [1.202, 4.577, 5.409], [2.591, 0.856, 7.715], [2.642, 2.304, 11.799], [9.595, 8.329, 7.591], [6.825, 8.054, 5.852], [2.203, 7.3, 10.704], [2.78, 1.459, 6.214], [4.422, 1.331, 10.044], [8.992, 4.563, 5.607], [8.6, 6.428, 11.311], [10.44, 6.802, 5.617], [5.268, 2.746, 12.118], [10.389, 5.257, 6.09], [3.705, 5.59, 13.942], [3.793, 6.082, 8.226], [1.952, 9.72, 14.019], [9.341, 3.646, 9.71], [0.043, 2.738, 16.472], [3.939, 5.173, 5.114], [8.042, 10.459, 7.604], [7.034, 8.044, 7.481], [0.086, 0.824, 7.541], [4.993, 6.322, 7.183], [9.786, 8.22, 5.976], [7.77, 4.099, 6.597], [8.442, 8.978, 9.762], [9.235, 4.966, 8.816], [4.873, 10.405, 9.436], [6.305, 4.276, 5.939], [5.329, 0.082, 6.22], [9.128, 3.476, 11.327], [7.97, 1.132, 6.492], [10.423, 5.112, 7.724], [2.545, 6.732, 14.354], [4.85, 9.343, 17.874], [3.08, 2.115, 18.6], [5.638, 7.382, 23.565], [9.588, 7.457, 19.975], [3.099, 6.021, 17.338], [6.912, 3.434, 19.647], [4.538, 7.13, 19.932], [9.674, 9.16, 17.894], [8.401, 2.131, 21.802], [1.681, 9.128, 23.191], [4.267, 0.379, 22.092], [-0.054, 2.15, 18.065], [9.515, 3.881, 22.092], [6.441, 5.461, 19.513], [5.679, 5.626, 21.609], [1.619, 4.356, 19.396], [1.583, 7.088, 19.66], [6.95, 7.722, 18.969], [8.08, 7.377, 23.617], [2.829, 0.379, 23.616], [3.152, 5.629, 21.804], [2.892, 0.526, 16.219], [0.388, 7.381, 23.563], [4.41, 4.135, 19.957], [5.638, 3.878, 23.567], [0.431, 9.127, 21.606], [2.829, 3.878, 23.619], [1.68, 5.628, 23.191], [8.08, 0.378, 23.615], [6.933, 9.128, 23.192], [9.623, 0.528, 20.027], [1.681, 2.127, 23.191], [1.69, 0.259, 19.642], [0.429, 5.629, 21.605], [8.038, 2.366, 17.37], [0.558, 9.002, 19.395], [5.025, 8.765, 14.791], [3.152, 2.13, 21.803], [8.403, 9.128, 21.802], [8.4, 5.63, 21.801], [8.652, 7.442, 17.838], [9.705, 3.659, 20.022], [5.126, 1.214, 14.996], [10.3, 1.508, 15.512], [8.08, 3.88, 23.619], [5.679, 2.121, 21.609], [3.089, 5.836, 19.283], [0.428, 2.12, 21.607], [3.173, 10.506, 18.168], [-0.068, 6.418, 17.617], [6.932, 2.127, 23.193], [5.97, 9.387, 19.517], [3.879, 10.235, 14.392], [-0.081, 5.588, 19.459], [5.188, 2.27, 19.407], [1.226, 2.278, 19.583], [4.266, 3.88, 22.095], [8.504, 2.053, 19.257], [2.829, 7.378, 23.617], [5.68, 9.127, 21.609], [4.433, 0.333, 19.97], [9.517, 0.38, 22.09], [6.932, 5.629, 23.193], [3.152, 9.129, 21.802], [0.389, 3.881, 23.561], [4.267, 7.381, 22.092], [5.639, 0.38, 23.565], [0.388, 0.379, 23.563], [6.912, 0.635, 19.298], [6.867, 1.254, 16.15], [7.768, 10.212, 15.324], [9.517, 7.38, 22.09], [1.562, 3.322, 16.526], [1.275, 5.549, 15.951], [9.502, 7.273, 12.339], [5.131, 5.857, 14.646], [3.051, 4.251, 14.55], [7.576, 9.714, 12.338], [9.77, 4.134, 16.109], [5.021, 7.239, 16.519], [6.787, 1.422, 12.985], [8.465, 4.895, 11.878], [1.119, 7.95, 13.012], [1.836, 9.082, 17.782], [3.662, 2.736, 16.126], [0.516, 9.947, 15.933], [7.214, 2.703, 14.891], [7.952, 8.281, 14.18], [7.536, 4.49, 16.287], [5.42, 2.09, 17.469], [8.326, 5.515, 18.682], [10.194, 8.101, 14.824]]}, "notes_on_the_results": {"known_limit": "Where our DFT code holds a lanthanide's 4f shell in the core, it uses pslibrary's PAW files with an added f projector. That projector was set by agreement with VASP, so a repeat in VASP isn't wholly independent. "}, "run_times": ["melt and quench of 2 cells with the learned potential PET-MAD, 64 runs (164 atoms): 2,916 to 4,838 s each on 4 vCPUs (AMD EPYC, Intel Xeon).", "r²SCAN relaxation in our DFT code, 128 runs (164 atoms): 154 to 1,115 s each on 16 vCPUs (AMD EPYC, Intel Xeon).", "HSE06 single point in our DFT code, 4 runs (164 atoms): 474 to 1,267 s each on 16 vCPUs (AMD EPYC, Intel Xeon)."]}